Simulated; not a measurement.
{"formula": "Tl3PbCu2F9", "space_group": "C2/m", "property": "refractive index and optical absorption", "method": {"name": "r²SCAN by independent particles, moved to HSE06's gap, without excitons, local fields, phonons or spin–orbit coupling", "program": "dft", "known_error": "We have no test on magnets, and in our tests on 54 other crystals with direct gaps over 1.2 eV, it missed the refractive index measured below the gap by 3% on average."}, "notes": ["The onsets share the error of HSE06's gap. In our tests on 44 magnetic insulators of 3d metals, HSE06 missed the measured gap, mostly an edge of absorption, by 0.7 eV on average, and was usually too wide.", "Coordinates of k are in the reciprocal axes of the conventional cell.", "The remaining notes are on the crystal's structure and ground state.", "r²SCAN can choose the wrong magnetic order, or give one to a crystal that really has none."], "caution": "Some of these results are doubtful; see the notes after them.", "values": {"refractive_index_at_long_wavelengths": 1.78, "electronic_permittivity": 3.18, "refractive_index_at_589_nm": 1.82, "refractive_index_at_589_nm_by_polarisation": {"perpendicular to the ab plane": 1.79, "along b": 1.82, "along a": 1.84}, "birefringence_at_long_wavelengths": 0.04, "birefringence_at_589_nm": 0.047, "abbe_number": 31, "onset_of_direct_absorption_at_1_per_μm_eV": 3.8, "onset_above_band_gap_eV": 0.07, "onset_of_direct_absorption_at_10_per_μm_eV": 4.74, "direct_absorption_at_589_nm_per_μm": 0, "efficiency_of_an_ideal_solar_cell_0.5_μm_thick_by_direct_absorption_percent": 0.2}, "structure": {"cell": {"a": 18.58, "b": 5.936, "c": 10.425, "beta": 121.98}, "sites": [["Tl", "2a", 0, 0, 0], ["Tl", "2d", 0, 0.5, 0.5], ["Tl", "4i", 0.1226, 0, 0.459], ["Tl", "4i", 0.3314, 0, 0.0033], ["Pb", "4i", 0.2488, 0, 0.2759], ["Cu", "4i", 0.0898, 0, 0.7664], ["Cu", "4i", 0.4376, 0, 0.782], ["F", "2b", 0, 0.5, 0], ["F", "2c", 0, 0, 0.5], ["F", "4i", 0.1852, 0, 0.0229], ["F", "4i", 0.379, 0, 0.5727], ["F", "8j", 0.0182, 0.2329, 0.7742], ["F", "8j", 0.1405, 0.2567, 0.2193], ["F", "8j", 0.1565, 0.2277, 0.7471]], "relaxed_in": "r²SCAN", "starting_structure": "a calculated one from the Alexandria database"}, "ground_state": {"method": "r²SCAN", "program": "dft", "energy_above_hull_meV_per_atom": 40, "magnetic_order": "antiferromagnetic"}, "notes_on_the_results": {"notes": ["Every transition is moved up by 2.71 eV, which makes the least direct gap 3.80 eV, as in HSE06. The band gap in HSE06 is 3.73 eV, and without phonons nothing is absorbed between the two.", "The transition across r²SCAN's least direct gap, at the zone-boundary point k = (1, 0, 0), is forbidden or nearly so: its Kane energy 2|p|²/m is under 0.01 eV. No transition at that point up to 3.0 eV higher has a mean Kane energy of 1 eV.", "The polarisations' onsets lie close together: their spread, from where one reaches 1 per μm to where all do, is 0.02 eV.", "Up to 11 eV, the mean ε₂, smoothed by 0.1 eV, has peaks of 0.43 at 3.9 eV, 1.7 at 4.9 eV and 4.1 at 9.0 eV.", "The shift exceeds the gap that it corrects, so the strength of the absorption near the edge is uncertain. Where that absorption is strong, the index is uncertain too, even at long wavelengths. In a magnet one shift for all transitions is crude, and those within an ion's own shell, which colour many such crystals, are missing. If p, d or f levels of Tl and Pb form a band edge, spin–orbit coupling mixes them, which can brighten a weak or forbidden transition, though not one that parity forbids.", "The remaining notes are on the crystal's structure and ground state.", "The crystal's relaxation began in space group P-3m1 with 15 atoms in the primitive cell, and didn't keep that symmetry.", "Against the structure on which the magnetic orders were first compared, the lowest one's relaxation strains the crystal by up to 3.3% and shifts atoms by up to 0.58 Å.", "Without a U, the gap in r²SCAN of a compound with moments on an open d shell can be several times too narrow."]}, "run_times": {"this_property": ["HSE06 single point with band energies (30 atoms, 24 k-points, bands at 6 k-points, spin-polarised): 2.8 min on 32 vCPUs (Intel Xeon).", "r²SCAN single point with independent-particle optics (30 atoms, 80 k-points, 20-point k-mesh for the optics, 254 bands, k·p interpolation between the k-points, spin-polarised): 4.1 min on 16 vCPUs (Intel Xeon).", "r²SCAN single point with independent-particle optics (30 atoms, 80 k-points, 1 k-point for the optics, 40 empty bands, spin-polarised): 2.1 min on 16 vCPUs (Intel Xeon).", "Together these used 3.2 vCPU-hours."]}}